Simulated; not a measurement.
{"formula": "Ba3OS2", "space_group": "P-3m1", "property": "phonon spectrum", "method": {"name": "harmonic phonons by finite displacements in r²SCAN+rVV10", "program": "The DFT code for the forces and phonopy 4.13 for the interpolation, with our own scripts for the force constants and sums", "known_error": "In our tests of r²SCAN on insulators without moments, the highest optical frequency at Γ, without any longitudinal shift, was typically 1.3% from the measured one (91 crystals) and the entropy at 298 K 1.2% (62), with nine in ten within about 6 and 4%, but one soft polar mode was 30% too low."}, "notes": ["The force constants are from frozen waves at 8 distinct wavevectors, on a superlattice that is at least 17 Å across.", "The LO–TO splitting is from Born charges and ε∞ found by perturbation theory with r²SCAN.", "The optical frequencies at Γ are without the shift of the longitudinal modes.", "The sums over the modes are given whether or not the crystal survives to each temperature, and leave out anharmonicity and thermal expansion.", "An instability between the calculated wavevectors could be missed, as could a weak one to a uniform strain.", "The Debye temperature is that of a Debye spectrum with the same mean frequency, and can lie far from the usual one, which rests on the sound waves.", "The dispersion's lines are in the reciprocal axes of the conventional cell, and run from Γ up to the wave that doubles the primitive cell. A point with * is interpolated, which is least sure for the lowest branches, and can make a real mode imaginary. At ζ = 0 the longitudinal modes have their shift for that direction.", "The remaining notes are on the crystal's structure and ground state.", "The gap in r²SCAN+rVV10 is typically 20 to 30% too narrow, by our tests."], "structure": {"cell": {"a": 4.292, "c": 10.61}, "sites": [["Ba", "1a", 0, 0, 0], ["Ba", "2d", "1/3", "2/3", 0.3632], ["O", "1b", 0, 0, 0.5], ["S", "2d", "1/3", "2/3", 0.8182]], "relaxed_in": "r²SCAN+rVV10", "starting_structure": "a calculated one from the Open Quantum Materials Database"}, "values": {"has_imaginary_modes": false, "highest_frequency_cm-1": 331, "optical_frequencies_at_gamma_cm-1": [57, 57, 67, 67, 111, 111, 114, 124, 159, 173, 173, 175, 175, 266, 303], "highest_longitudinal_frequency_at_gamma_cm-1": 331, "frequencies_at_zone_boundary_cm-1": {"A": [36, 36, 41, 41, 60, 69, 72, 72, 111, 111, 144, 167, 167, 180, 180, 263, 280, 330], "L": [52, 70, 71, 72, 74, 81, 93, 108, 122, 143, 176, 182, 183, 194, 196, 203, 208, 279], "M": [54, 56, 65, 73, 74, 88, 93, 122, 123, 131, 166, 180, 180, 190, 197, 197, 231, 277]}, "dispersion_cm-1": {"(ζ, 0, 0)": {"ζ = 0": [0, 0, 0, 57, 57, 67, 70, 111, 114, 124, 159, 166, 173, 173, 175, 266, 290, 303], "ζ = 1/8*": [22, 30, 43, 59, 63, 69, 72, 114, 115, 121, 161, 163, 173, 176, 179, 257, 289, 292], "ζ = 1/4": [38, 53, 59, 63, 72, 77, 87, 111, 119, 121, 161, 173, 173, 179, 187, 237, 259, 288], "ζ = 3/8*": [50, 56, 66, 68, 74, 86, 95, 118, 122, 126, 167, 176, 181, 185, 193, 208, 239, 281], "ζ = 1/2": [54, 56, 65, 73, 74, 88, 93, 122, 123, 131, 166, 180, 180, 190, 197, 197, 231, 277]}, "(ζ, ζ, 0)": {"ζ = 0": [0, 0, 0, 57, 57, 67, 70, 111, 114, 124, 159, 166, 173, 173, 175, 266, 290, 303], "ζ = 1/6*": [48, 57, 61, 63, 76, 76, 99, 106, 115, 134, 162, 174, 178, 180, 189, 233, 249, 282], "ζ = 1/4": [59, 63, 64, 77, 87, 91, 103, 109, 120, 154, 169, 180, 187, 190, 194, 214, 224, 261], "ζ = 1/3*": [60, 67, 67, 83, 94, 94, 108, 108, 116, 171, 171, 182, 191, 191, 192, 213, 233, 233], "ζ = 1/2": [54, 56, 65, 73, 74, 88, 93, 122, 123, 131, 166, 180, 180, 190, 197, 197, 231, 277]}, "(0, 0, ζ)": {"ζ = 0": [0, 0, 0, 57, 57, 67, 67, 111, 111, 114, 124, 173, 173, 175, 175, 266, 278, 331], "ζ = 1/8*": [11, 11, 16, 55, 55, 68, 68, 106, 111, 111, 130, 171, 171, 177, 177, 266, 279, 331], "ζ = 1/4*": [21, 21, 32, 51, 51, 70, 70, 94, 111, 111, 137, 169, 169, 178, 178, 265, 279, 331], "ζ = 3/8*": [30, 30, 46, 46, 48, 72, 72, 80, 111, 111, 142, 167, 167, 180, 180, 264, 280, 330], "ζ = 1/2": [36, 36, 41, 41, 60, 69, 72, 72, 111, 111, 144, 167, 167, 180, 180, 263, 280, 330]}}, "density_of_states": {"bin_width_cm-1": 20, "percent_of_modes": [0, 2, 10, 16, 10, 10, 6, 3, 13, 15, 3, 4, 3, 3, 3, 0, 0]}, "mean_frequency_cm-1": 138, "mean_frequency_by_element_cm-1": {"Ba": 89, "O": 184, "S": 190}, "debye_temperature_of_the_mean_frequency_K": 265, "widest_gap_cm-1": 0, "zero_point_energy_meV_per_atom": 25.7, "vibrational_free_energy_meV_per_atom": {"50 K": 25, "100 K": 19, "200 K": -5, "298 K": -40, "600 K": -191, "1000 K": -452}, "vibrational_entropy_J_per_K_mol_atoms": {"50 K": 5.7, "100 K": 15.4, "200 K": 29.7, "298 K": 39.0, "600 K": 56.0, "1000 K": 68.7}, "isochoric_heat_capacity_J_per_K_mol_atoms": {"50 K": 9.9, "100 K": 17.8, "200 K": 22.6, "298 K": 23.8, "600 K": 24.7, "1000 K": 24.8}, "isochoric_specific_heat_at_298_K_J_per_g_K": 0.291, "mean_on_site_force_constant_N_per_m": {"Ba": 77, "O": 36, "S": 72}, "rms_displacement_along_one_axis_at_298_K_Å": {"Ba": 0.106, "O": 0.152, "S": 0.105}, "rms_displacement_along_one_axis_at_0_K_Å": {"Ba": 0.041, "O": 0.082, "S": 0.056}, "rms_displacement_by_axis_at_298_K_Å": {"Ba": {"c": 0.1, "perpendicular to c": 0.109}, "O": {"c": 0.14, "perpendicular to c": 0.157}, "S": {"c": 0.104, "perpendicular to c": 0.105}}}, "ground_state": {"method": "r²SCAN+rVV10", "program": "dft", "energy_above_hull_meV_per_atom": 77, "magnetic_order": "none"}, "notes_on_the_results": {"notes": ["The zone's boundary is listed only where a wave doubles the cell. The softest mode there has 88% of its kinetic energy on Ba and 12% on S, and moves the atoms mostly perpendicular to c. Ba moves furthest.", "The spectrum has no gap wider than 6 cm⁻¹."]}, "run_times": {"this_property": ["r²SCAN+rVV10 single point (6 atoms, 256 k-points): 11 s on 4 vCPUs (AMD EPYC).", "r²SCAN+rVV10 single point, 49 runs: from 8 s (6 atoms, 256 k-points) to 47 s (24 atoms, 64 k-points) on 16 vCPUs, summing to 16 min.", "r²SCAN DFPT permittivity and Born charges with their ground state (6 atoms, 144 k-points, further k-points of its own for the field's response): 10 s on 16 vCPUs (AMD EPYC).", "phonopy, phonon spectrum and thermal properties from given force constants (6 atoms): 2 s on 4 vCPUs (Intel Xeon).", "phonopy, phonon density of states from given force constants (6 atoms): 2 s on 4 vCPUs (Intel Xeon).", "phonopy, phonon dispersion from given force constants (6 atoms): 2 s on 4 vCPUs (Intel Xeon).", "Together these used 4.3 vCPU-hours."]}}